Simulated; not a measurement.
{"formula": "Y6PSe2S3", "space_group": "C2/m", "property": "optical response and colour of a metal", "method": {"name": "r²SCAN", "program": "dft", "known_error": "In our tests on 21 metals, its reflectance near 633 nm missed the measured one by 4 percentage points in the median, but by 19 to 28 in copper, TiN and AuAl₂, and in an earlier test by 38 in VN."}, "notes": ["The spectrum is that of independent particles, without local fields or spin–orbit coupling. The free electrons' damping isn't calculated, but taken as 0.1 eV. The transitions between bands are smeared by 0.1 eV, and their lifetimes, which would smooth peaks and dips, are left out.", "A reflectance is a flat surface's at normal incidence, and the colour is that of its mirror reflection in daylight. They and ε are means over polarisations. The film is free-standing and has that mean ε, and the sunlight is AM1.5G. The sphere is far smaller than the wavelength, and a value for a range is a mean over photon energy. The dip is the lowest clear local minimum from 390 to 750 nm, and its place is only rough.", "The lowest plasmon is taken as the first energy at which ε₁ rises through zero with an ε₂ under 2, or under 5 if that zero is sharp. The strongest peak of energy loss can lie far higher."], "structure": {"cell": {"a": 6.906, "b": 11.977, "c": 6.88, "beta": 109.51}, "sites": [["Y", "4i", 0.2291, 0, 0.7388], ["Y", "8j", 0.2444, 0.1583, 0.2598], ["P", "2a", 0, 0, 0], ["Se", "4g", 0, 0.3338, 0], ["S", "2d", 0, 0.5, 0.5], ["S", "4h", 0, 0.1721, 0.5]], "relaxed_in": "r²SCAN", "starting_structure": "a calculated one from the Alexandria database"}, "values": {"unscreened_plasma_energy_of_free_electrons_eV": 3.97, "least_unscreened_plasma_energy_over_polarisations_eV": 3.68, "polarisation_of_plasmon_and_onset": "in the direction in which the crystal conducts best", "lowest_plasmon_eV": 2.49, "interband_onset_eV": null, "width_of_clear_window_above_plasmon_eV": 0.0, "reflectance_percent": {"450 nm": 8, "550 nm": 47, "633 nm": 69, "650 nm": 72}, "permittivity_at_633_nm": {"ε1": -4.6, "ε2": 2.5}, "dip_in_reflectance": {"wavelength_nm": 450, "reflectance_percent": 8}, "interband_ε2": {"0.5 eV": 121, "0.75 eV": 34, "1 eV": 13, "1.25 eV": 6.7, "1.5 eV": 4.1, "2 eV": 2.2, "3 eV": 1.8, "5 eV": 5.7}, "plasmonic_quality_−ε1/ε2_at_633_nm": 1.9, "colour_CIELAB": {"L*": 74, "a*": 10, "b*": 60, "C*": 61}, "sunlight_absorbed_by_an_opaque_piece_percent": 36, "daylight_through_a_10_nm_film_percent": 79, "width_of_hyperbolic_range_eV": 0.0, "absorption_of_a_small_sphere_in_water_um2_per_um3": {"400 to 700 nm": 43, "700 to 1350 nm": 6.8}, "mean_interband_ε2_from_800_to_2500_nm": 27}, "ground_state": {"method": "r²SCAN", "program": "dft", "energy_above_hull_meV_per_atom": 11, "magnetic_order": "none"}, "notes_on_the_results": {"notes": ["The free electrons' plasma energy is 3.97 eV (4.2 at 35° from a, 4.0 along b and 3.7 at 16° from c). The plasmon is given for light polarised in the direction in which the crystal conducts best. With the transitions between bands, the lowest plasmon lies at 2.49 eV, where that polarisation's ε₁ rises through zero and ε₂, with the free electrons' part, is 1.8.", "For light polarised in the direction in which the crystal conducts best, the ε₂ of the transitions between bands is already over 1 at 0.3 eV, the lowest energy that is looked at, so no onset is given. It is over 1 at the plasmon, so no clear window, in which it would stay under 1, opens there.", "At 633 nm, depending on the polarisation, the reflectance runs from 67 to 74%, a contrast of 7 points.", "Between 0.5 and 5 eV, a small sphere of it in water absorbs with its most prominent peak at 2.09 eV, where its cross-section for each volume is 100 μm² per μm³ and ε is −3.5 + 1.9i for the polarisation that absorbs most. The sphere's plasmon needs ε₁ near −3.5 and a small ε₂.", "From 7.88 eV to 7.94 eV, ε₁ is negative for one polarisation and positive for another. But to count as hyperbolic it has to be larger in size than ε₂ in both, and no such range is 0.05 eV wide. Within that stretch it comes nearest at 7.91 eV, where ε is −0.10 + 7.0i nearly perpendicular to the bc plane and 0.09 + 7.0i along b."]}, "run_times": {"this_property": ["r²SCAN single point with independent-particle optics (12 atoms, 240 k-points, 120-point k-mesh for the optics, 169 bands, k·p interpolation between the k-points): 51 s on 16 vCPUs (AMD EPYC)."]}}